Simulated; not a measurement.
{"formula": "LuMoO4", "space_group": "C2/c", "property": "effective masses", "method": {"name": "r²SCAN+U without spin–orbit coupling or phonons, as the bare bands' conductivity masses, averaged over each edge's carriers at 300 K", "program": "The DFT code and BoltzTraP2 26.3.1"}, "notes": ["A carrier's mass is the harmonic mean over directions.", "The distance to the next band is the least at one k-point, among the states within 0.1 eV of the edge.", "The masses are averaged over magnetic domains.", "r²SCAN puts lutetium's filled 4f level too high, so it may form the valence top here or mix into it, where a real crystal's doesn't.", "The moments are held in their order, which a real crystal may have lost at 300 K. Another order, even of nearly the same energy, can halve or double a heavy mass.", "These masses can depend strongly on the U, and with the same U two codes differed by a quarter in one of our tests. Real carriers in such a crystal may hop as small polarons, which are left out.", "The remaining notes are on the crystal's structure and ground state.", "The gap in r²SCAN+U may be too narrow, but a U on Mo or W can also open a gap in a crystal that is really a metal.", "r²SCAN+U can choose the wrong magnetic order, or give one to a crystal that really has none.", "A U can give moments to a compound with one d electron that really has none, as it does the metal SrVO₃, and VO₂, whose ions really pair."], "caution": "Some of these results are doubtful; see the notes after them.", "values": {"electron_mass_mₑ": 1.2, "electron_masses_by_direction_mₑ": {"at 20° from the normal to the ab plane": 0.79, "along b": 1.4, "at 20° from a": 2.2}, "electron_density_of_states_mass_mₑ": 1.3, "effective_density_of_conduction_states_at_300_K_per_cm3": 3.8e+19, "distance_to_the_next_conduction_band_of_its_spin_eV": 0.59, "hole_mass_mₑ": 7.8, "hole_masses_by_direction_mₑ": {"at 16° from c": 3.2, "at 16° from the normal to the bc plane": 22, "along b": 38}, "hole_density_of_states_mass_mₑ": 11, "effective_density_of_valence_states_at_300_K_per_cm3": 9e+20, "distance_to_the_next_valence_band_of_its_spin_eV": 0.03}, "structure": {"cell": {"a": 6.891, "b": 10.844, "c": 5.028, "beta": 131.41}, "sites": [["Lu", "4e", 0, 0.1317, 0.25], ["Mo", "4e", 0, 0.6018, 0.25], ["O", "8f", 0.1509, 0.2923, 0.6429], ["O", "8f", 0.2458, 0.4664, 0.2128]], "relaxed_in": "r²SCAN+U (U = 2.7 eV on Mo)", "starting_structure": "a calculated one from the Alexandria database"}, "ground_state": {"method": "r²SCAN+U", "program": "dft", "energy_above_hull_meV_per_atom": 0, "magnetic_order": "antiferromagnetic"}, "notes_on_the_results": {"notes": ["The magnetic cell is twice as large as the crystal's primitive cell. That folds the bands, so the next band can be the same one, brought from another wavevector.", "A check of the slopes at some points suggests that the interpolation makes the holes about 9% too heavy.", "The remaining notes are on the crystal's structure and ground state.", "A U works against bonds between atoms of Mo or W, and favours moments in their place: in our tests with r²SCAN, it removed the pairs of MoO₂'s measured structure, and took the real La₂Mo₂O₇ from 9 to 67 meV per atom above the hull. Here such atoms have moments and lie near enough to bond, so those moments, the structure and any gap may be false, and the crystal may seem more stable than it is."], "on_the_method": {"known_error": "We have no test on magnets or on bands as narrow as its holes', whose masses depend strongly on the functional and the U, and whose real carriers often hop as small polarons."}}, "run_times": {"this_property": ["r²SCAN+U single point with band energies, 5 runs (24 atoms, 144 k-points, spin-polarised): from 1.8 min (bands at 114 k-points) to 4.7 min (bands at 320 k-points) on 16 vCPUs, summing to 15 min.", "BoltzTraP2, band interpolation and Boltzmann transport (24 atoms, 8 bands, 642 irreducible k-points): 12 s on 4 vCPUs (AMD EPYC).", "Together these used 4.0 vCPU-hours."]}}